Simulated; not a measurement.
{"series": "Ta in place of Al at the grain boundaries of NiAl (CsCl type)", "what_changes": "the boundary", "about": "These values are gathered from the members' own records, and the series may have further members that aren't given here. A pair of members is compared in the methods that have both. The methods disagree on it if two put it in opposite orders, each by more than any stated margin, and it's otherwise too close to tell if one is within that margin. Signs are counted likewise. A percentage is null where the mean size is within the margin. Agreement between methods doesn't show that they're right.", "quantities": [{"quantity": "segregation energy, in eV: the guest's lowest form at the boundary less its lowest in the bulk, so negative where it's bound", "methods_and_checks": ["r²SCAN relaxations, from a learned potential's search, with the other methods as single points on those structures, scaled to their own lattices. They're at 0 K, with one guest in a small periodic cell. A guest is kept to its named sort of site, in the bulk too, though it may prefer another. In our tests on 6 cases in conducting compounds, twice the area moved the lowest segregation energy by 0.03 eV on average (3% of the mean size, and at most 0.05 eV), and the change in the work of separation by 0.02 eV on average (2% of the mean size, and at most 0.03 eV). Harder searches on other potentials found a form over 0.05 eV lower, in the bulk or at the boundary, in 1 of 20 random cases, and on the faces in 1 of 20. The wider cells were of NiAl, RuAl and TiN, the searches were in those, ZrN and TaN, and neither had a silicide or an antisite. Too few measurements could be compared to pass or fail our segregation energies in conducting compounds. Against the only one, a loosely measured free energy in NiAl, r²SCAN bound the guest too strongly, by 438% of the measured size."], "members": [{"member": "Σ3 (112)[1-10] symmetric tilt boundary", "r²SCAN": -0.07, "PBEsol": -0.06, "RPBE": -0.06}, {"member": "Σ3 (111)[1-10] symmetric tilt boundary", "r²SCAN": -0.72, "PBEsol": -0.66, "RPBE": -0.59}, {"member": "Σ9 (221)[1-10] symmetric tilt boundary", "r²SCAN": -0.79, "PBEsol": -0.7, "RPBE": -0.64}, {"member": "Σ5 (310)[001] symmetric tilt boundary", "r²SCAN": -0.52, "PBEsol": -0.46, "RPBE": -0.4}], "agreement": {"margin": 0.05, "all methods": {"on_each_member's_sign": {"agree": 4, "disagree": 0}, "on_each_pair's_order": {"agree": 5, "disagree": 0, "too_close_to_tell": 1}}, "PBEsol against r²SCAN": {"on_each_member's_sign": {"agree": 4, "disagree": 0}, "on_each_pair's_order": {"agree": 5, "disagree": 0, "too_close_to_tell": 1}, "mean_difference": 0.055, "mean_absolute_difference_as_percent_of_the_mean_size": 10.5, "mean_absolute_difference_in_changes_between_members_as_percent_of_their_mean_size": 10.2}, "RPBE against r²SCAN": {"on_each_member's_sign": {"agree": 4, "disagree": 0}, "on_each_pair's_order": {"agree": 5, "disagree": 0, "too_close_to_tell": 1}, "mean_difference": 0.103, "mean_absolute_difference_as_percent_of_the_mean_size": 19.5, "mean_absolute_difference_in_changes_between_members_as_percent_of_their_mean_size": 18.2}}}, {"quantity": "change in the ideal work of separation, in eV for each guest, when the boundary is parted into two free faces, with the guest in its lowest form on or just under either face", "methods_and_checks": ["r²SCAN relaxations, from a learned potential's search, with the other methods as single points on those structures, scaled to their own lattices. They're at 0 K, with one guest in a small periodic cell. A guest is kept to its named sort of site, in the bulk too, though it may prefer another. In our tests on 6 cases in conducting compounds, twice the area moved the lowest segregation energy by 0.03 eV on average (3% of the mean size, and at most 0.05 eV), and the change in the work of separation by 0.02 eV on average (2% of the mean size, and at most 0.03 eV). Harder searches on other potentials found a form over 0.05 eV lower, in the bulk or at the boundary, in 1 of 20 random cases, and on the faces in 1 of 20. The wider cells were of NiAl, RuAl and TiN, the searches were in those, ZrN and TaN, and neither had a silicide or an antisite. Too few measurements could be compared to pass or fail our changes to cohesion in conducting compounds. r²SCAN had the right sign for 0 of 2 guests that mechanical tests find to strengthen NiAl's boundaries, or for 2 of 2 with the guest left where the cut finds it. No other compound was checked."], "members": [{"member": "Σ3 (112)[1-10] symmetric tilt boundary", "r²SCAN": -0.32, "PBEsol": -0.26, "RPBE": -0.21}, {"member": "Σ3 (111)[1-10] symmetric tilt boundary", "note": "So its faces are metastable, and the value of a guest that disturbs them is unsure by up to about 0.7 eV.", "r²SCAN": 0.09, "PBEsol": 0.1, "RPBE": 0.06}, {"member": "Σ9 (221)[1-10] symmetric tilt boundary", "r²SCAN": 0.09, "PBEsol": 0.09, "RPBE": 0.1}, {"member": "Σ5 (310)[001] symmetric tilt boundary", "note": "In r²SCAN, on the faces, the cell without the guest is magnetic, which may be an artefact.", "r²SCAN": 0.22, "PBEsol": 0.19, "RPBE": 0.14}], "agreement": {"margin": 0.05, "all methods": {"on_each_member's_sign": {"agree": 4, "disagree": 0}, "on_each_pair's_order": {"agree": 4, "disagree": 0, "too_close_to_tell": 2}}, "PBEsol against r²SCAN": {"on_each_member's_sign": {"agree": 4, "disagree": 0}, "on_each_pair's_order": {"agree": 5, "disagree": 0, "too_close_to_tell": 1}, "mean_difference": 0.01, "mean_absolute_difference_as_percent_of_the_mean_size": 13.9, "mean_absolute_difference_in_changes_between_members_as_percent_of_their_mean_size": 17.3}, "RPBE against r²SCAN": {"on_each_member's_sign": {"agree": 4, "disagree": 0}, "on_each_pair's_order": {"agree": 4, "disagree": 0, "too_close_to_tell": 2}, "mean_difference": 0.0025, "mean_absolute_difference_as_percent_of_the_mean_size": 31.9, "mean_absolute_difference_in_changes_between_members_as_percent_of_their_mean_size": 37.7}}}]}